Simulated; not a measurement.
{"formula": "ZnGa2O4", "space_group": "Fd-3m", "property": "point defect", "of": {"defect": "interstitial Ga"}, "method": {"name": "DD-RSH-CAM supercell at one k-point, with the atoms held where r²SCAN left them after a search in PBEsol, and corrected for its size", "program": "VASP 6.6.1, with our DFT code for the band gap and the permittivities, and pydefect 0.10.1 for the correction", "known_error": "This sort of defect wasn't checked systematically, but donors' levels deeper than 0.1 eV were 0.4 eV from measured ones on average, and anion vacancies' 0.2 eV."}, "notes": ["Charges from +3 to +1 were calculated, in a supercell of 84 atoms whose images lie 10.2 Å apart. There, at one mean-value k-point, away from Γ, VASP relaxed six defect structures with PBEsol, and then, with r²SCAN, the best at each charge that the defect held. A relaxation stops, often at its first step in the second functional, once it is predicted to gain under 4 meV more in the first or 8 meV in the second, and that gain is counted. One that runs out of steps may have up to 50 meV left. The size correction (after Kumagai and Oba) uses a static permittivity of 10.5.", "Each charge's spin was chosen in PBEsol, at a k-point that splits degenerate levels, so a higher one may be the true one. Only its likeliest places were calculated, so a lower one may have been missed. Only the nearest neighbours are listed, so longer bonds may be left out.", "In our tests on nine oxides of Zn, Cd or main-group metals, DD-RSH-CAM's gap was always wider than the measured one, by 0.7 eV on average. So this gap may be too wide, and levels may lie nearer one edge or both than is given.", "The remaining notes are on the crystal's structure and ground state.", "The gap in r²SCAN is typically 20 to 30% too narrow, by our tests."], "caution": "Some of these results are doubtful; see the notes after them.", "structure": {"origin_choice": 2, "cell": {"a": 8.328}, "sites": [["Zn", "8a", 0.125, 0.125, 0.125], ["Ga", "16d", 0.5, 0.5, 0.5], ["O", "32e", 0.2616, 0.2616, 0.2616]], "relaxed_in": "r²SCAN", "starting_structure": "a calculated one from the Materials Project"}, "values": {"host_band_gap_eV": 5.84, "stable_charges": null, "transition_levels": [{"charges": "+3/+2", "above_valence_band_eV": 4.7, "below_conduction_band_eV": 1.14}, {"charges": "+2/+1", "above_valence_band_eV": 4.97, "below_conduction_band_eV": 0.88}, {"charges": "+1/0", "above_valence_band_eV": null, "below_conduction_band_eV": null}]}, "ground_state": {"method": "r²SCAN", "program": "our DFT code", "energy_above_hull_meV_per_atom": 0, "magnetic_order": "none"}, "notes_on_the_results": {"notes": ["VASP then ran DD-RSH-CAM on three of the defect's structures and on the perfect cell, with the atoms held. Those are the states that were stable in r²SCAN or might become so, and the hybrid hasn't tested any other charge. The valence-band top is the perfect cell's highest level, moved by r²SCAN's step from its k-point to the true top, and the gap of 5.8 eV is DD-RSH-CAM's by our DFT code. DD-RSH-CAM's share of exact exchange falls from 100% at short range to 26% at long range, which is the inverse of the crystal's electronic permittivity, and is half way between at 0.3 Å.", "The study in r²SCAN has these doubts. No charge more negative than +1 was calculated. The defect may rearrange again to take more carriers, so which of those are stable isn't known. The hybrid ran only on its structures, so a level beside a charge of 0 isn't settled here either.", "As the Fermi level rises through the gap, the defect's charge seems to go from +3 to +2, then +1, then 0. (+3/+2) lies 4.70 eV above the valence-band top and 1.14 eV below the conduction-band bottom. (+2/+1) lies 4.97 eV above the valence-band top and 0.88 eV below the conduction-band bottom. (+1/0) is shallow: no supercell had that charge, and a hydrogen-like model with a calculated band mass of 0.27 free-electron masses binds it by roughly 0.033 eV. No negative state was found to be stable in the gap.", "Counting from the valence-band top, the study from r²SCAN's energies, in HSE06's gap of 4.4 eV, has (+3/+1) at 3.57 eV; (+1/0) shallow, about 0.033 eV from the conduction-band bottom by a hydrogen-like model. That puts (+3/+1) 0.83 eV below HSE06's conduction-band bottom. Not all of that study's levels are settled.", "At a charge of +3, it has 6 O at 1.96 to 2.06 Å and 2 Zn at 2.29 Å. At a charge of +2, with one unpaired electron, it has 5 O at 1.86 to 2.18 Å, and one Zn atom has moved 1.4 Å away from it. At a charge of +1, it has 4 O at 1.93 to 2.33 Å and 2 Zn at 2.33 Å, and 2 Zn atoms have moved 0.6 to 0.7 Å away from it.", "No run was made at a charge of 0, so a deeper state there isn't ruled out. No run was made at a negative charge, since the search stops where PBEsol shows no level of the defect's own for more electrons, so such a state isn't ruled out. Not every starting structure settled in the search for a distortion that traps an electron at a charge of +3, so a lower state at a charge of +2 may have been missed.", "The remaining notes are on the crystal's structure and ground state.", "Learned potentials relaxed some other structures of this formula and put them higher, and DFT didn't calculate them, so one may still be lower."]}, "run_times": {"this_property": ["Our DFT code, r²SCAN DFPT permittivity and Born charges with their ground state (14 atoms, 4×4×4 k-mesh, 4×4×4 k-mesh for the density and further k-points of its own for the field's response): 36 s on 4 vCPUs (AMD EPYC 7R43).", "Our DFT code, RPA@r²SCAN dielectric matrix at one q-point with its ground state (14 atoms, 4 k-points, 1,296 empty bands, 150 eV screening cutoff): 13 s on 16 vCPUs (AMD EPYC).", "Our DFT code, DD-RSH-CAM single point (14 atoms, 4×4×4 k-mesh): 22 s on 16 vCPUs (AMD EPYC).", "Our DFT code, DD-RSH-CAM's screened stand-in single point with band energies (14 atoms, 4×4×4 k-mesh, bands at 1 k-point): 24 s on 16 vCPUs (AMD EPYC).", "Our DFT code, r²SCAN single point (14 atoms, 4×4×4 k-mesh): 5 s on 4 vCPUs (Intel Xeon Platinum 8259CL).", "Our DFT code, HSE06 single point with band energies (14 atoms, 4×4×4 k-mesh, bands at 1 k-point): 22 s on 16 vCPUs (AMD EPYC).", "Our DFT code, r²SCAN single point with band energies (14 atoms, 5×5×5 k-mesh, bands at 4 k-points): 6 s on 4 vCPUs (AMD EPYC).", "Our DFT code, r²SCAN DFPT Γ-point phonons, permittivity and Born charges with their ground state (14 atoms, 4×4×4 k-mesh, 4×4×4 k-mesh for the density and further k-points of its own for the field's response): 13 s on 16 vCPUs (AMD EPYC).", "pydefect, finite-size charge corrections, 16 runs: 2 to 3 s each on 4 vCPUs, summing to 36 s.", "Its runs, timed or not, include those on the perfect crystal, and the semilocal search for the defect's structures."]}}